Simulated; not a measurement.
{"material": "amorphous SiO₂/largely crystalline HfO₂ with an oxide layer of 50% Dy and 50% Ra", "family": "dipole layers between amorphous silica and largely crystalline hafnia", "design": {"dopant": "Dy", "codopant": "Ra", "share": 50}, "added_cations_1e14_per_cm2": {"Dy": 3.63, "Ra": 3.63}, "method": "Learned potentials made this structure. NEP89 quenched the two films, and PET-MAD relaxed them, and then, with every mass set to 25 u, melted the middle of the stack at 5000 K, held it at 3200 K for 4.5 ps, cooled it to 1400 K in 9 ps and then to 100 K, and relaxed it. r²SCAN in our DFT code at 500 eV (PAW, Γ point, dipole correction) then relaxed it for up to 12 steps, towards 0.12 eV/Å. Atoms tagged 0 stayed where the potentials put them, and those tagged 2 moved as one body. The undoped stacks' and crystalline oxides' values were calculated beforehand in our DFT code, with the same PAW files. A threshold shift is the vacuum step of a blank, which is the same stack with a layer of HfO₂, less this stack's. The learned potential is poor for open 4f shells, so it melted Y in place of Dy, and only the DFT relaxation tells the two apart. There Dy is trivalent, with its 4f electrons held in the core, so their levels are left out of the gap.", "check_against_measurements": "This method missed its check: for six elements, differences between mean shifts were 0.32 V off, where 0.25 was allowed and predicting no change gives 0.44. That supports a large change's direction, and not its size. The other quantities are unchecked. Measured with Dy alone, in other stacks: about −0.25 V from a 1 nm cap, of which an unknown share reached the interface (Van Elshocht et al., Journal of Vacuum Science and Technology B 27, 209, 2009). No measured shift was compared for Ra.", "limits": "There is no silicon channel, gate metal or fixed charge, and the layer was put at the interface by hand. The potentials have no explicit long-range electrostatics. PET-MAD's energies favour large dipoles more than r²SCAN's do, so it probably exaggerates differences between layers. The slab's free faces can set its gap. The melt's height is fixed by an assumed volume for each oxide, which the added thickness mostly repeats.", "note": "This is one small glass. Its step scatters from glass to glass by 0.6 to 1.2 V, depending on the layer, so only the mean of many is a prediction. A state's shares are as our DFT code divides it among the atoms, and another division would give other shares.", "caution": "Some of these results are doubtful; see the notes after them.", "zero_of_the_shifts": "The blank only adds HfO₂ to HfO₂, which should shift nothing, yet its vacuum step lies 0.26 ± 0.05 V from that of the stack with no layer, for an unknown cause. So the zero of these shifts is unsure by about that much, and those from the blank were mostly more negative than the measured ones.", "threshold_shift_of_all_cells_V": {"mean": -0.805, "standard_error": 0.084, "cells": 126, "mean_from_the_stack_with_no_layer": -0.534}, "r2SCAN": {"vacuum_step_hafnia_less_silica_eV": 0.064, "slab_gap_eV": 3.629, "highest_filled_state_shares": {"O": 0.95, "Si": 0.0, "Hf": 0.04, "Dy": 0.0, "Ra": 0.0}, "lowest_empty_state_shares": {"O": 0.61, "Si": 0.04, "Hf": 0.09, "Dy": 0.07, "Ra": 0.19}, "threshold_shift_V": -1.166, "largest_force_left_eV_per_angstrom": 0.042, "dopants": {"Dy": {"effective_coordination_number": 4.68, "oxygen_bond_angstrom": 2.234, "share_of_its_oxygens_on_Si": 0.5, "share_of_its_oxygens_on_Hf": 0.44}, "Ra": {"effective_coordination_number": 5.79, "oxygen_bond_angstrom": 2.747, "share_of_its_oxygens_on_Si": 0.41, "share_of_its_oxygens_on_Hf": 0.59}}, "Si_O_Si_bridges": 43, "oxygens_on_one_Si": 10, "O_O_bonds": 0}, "structure_from_the_learned_potentials": {"cell_angstrom": [10.5, 10.5, 30.0], "elements": "O Si O Si O O Si Si O Si O Si O O O O Si O O O O Si Si O O O Si O O O O O Si O O O O Si O O O O Si O O Si Si Si O O O Si O O Si O O O O O O Si Si O O O O O Si Si Si Si O O O O O Hf O Hf O Hf O O O O Hf O O O Hf O O O Hf Hf O O O O O Hf O O O Hf O O O O O Hf Hf Hf Hf Hf Hf O O Hf O O O O Hf Hf O Hf O O Hf O Hf O O O O Hf Hf Hf O O O O O O Dy Ra Dy O O Ra Ra O O Ra Dy O O Dy O O", "tags": "110001111000001110101000011001101010100010010100000011001001111111111100121211121111221212211211111221221222122112122122212212122222111122121211111111111111111111", "positions_angstrom": [[2.685, 10.235, 12.957], [6.437, 2.337, 12.684], [5.775, 4.204, 5.715], [0.482, 7.724, 6.359], [7.397, 4.171, 7.725], [2.666, 3.82, 10.186], [5.458, 10.411, 10.98], [3.468, 8.877, 12.535], [6.027, 3.813, 12.149], [7.151, 4.893, 6.278], [1.87, 5.605, 8.594], [2.647, 4.184, 8.604], [4.549, 8.046, 6.616], [10.038, 4.964, 7.59], [7.218, 2.537, 9.827], [7.668, 5.212, 10.026], [6.53, 6.319, 9.855], [0.224, 9.252, 5.814], [7.497, 7.677, 9.931], [6.677, 8.81, 7.729], [5.63, 1.262, 11.782], [1.114, 0.074, 6.267], [10.056, 5.0, 5.959], [2.691, 8.866, 8.52], [0.391, 0.531, 7.635], [9.553, 1.201, 9.987], [2.533, 3.721, 11.806], [0.072, 7.45, 7.934], [1.223, 1.496, 5.486], [10.213, 5.991, 10.102], [0.484, 1.289, 12.734], [8.544, 4.627, 5.454], [2.836, 9.599, 9.942], [0.797, 4.043, 5.478], [2.86, 2.169, 12.099], [3.434, 2.932, 5.77], [6.856, 10.068, 10.195], [5.918, 7.465, 7.248], [4.088, 4.281, 7.869], [10.306, 6.548, 5.476], [3.305, 7.731, 13.614], [8.363, 1.619, 7.82], [0.286, 5.98, 8.615], [9.48, 3.635, 10.946], [2.669, 10.062, 6.32], [9.272, 6.27, 15.204], [9.507, 0.617, 8.442], [7.537, 9.067, 9.075], [5.611, 6.534, 8.54], [2.092, 7.518, 6.307], [8.942, 9.605, 8.547], [4.738, 3.371, 6.672], [6.328, 2.162, 14.227], [8.061, 2.051, 12.241], [7.131, 2.637, 8.21], [1.788, 3.089, 7.732], [8.844, 5.87, 12.349], [5.706, 2.26, 7.443], [6.842, 6.506, 6.31], [9.376, 4.704, 14.966], [4.281, 10.375, 9.892], [8.59, 2.301, 10.686], [5.235, 5.195, 12.443], [5.547, 6.204, 11.14], [3.612, 4.826, 12.446], [2.881, 8.413, 11.072], [5.059, 9.281, 12.141], [1.788, 0.204, 10.535], [1.863, 0.862, 12.078], [9.04, 5.224, 10.93], [1.808, 2.898, 6.094], [3.081, 8.616, 6.954], [7.404, 0.082, 19.016], [2.123, 9.002, 24.542], [6.95, 5.525, 18.721], [5.623, 9.0, 24.538], [5.682, 7.935, 20.48], [0.386, 6.733, 20.414], [9.141, 2.648, 20.216], [3.874, 2.602, 24.104], [2.172, 0.214, 20.803], [3.894, 1.549, 20.414], [5.584, 0.173, 20.824], [7.67, 8.041, 18.796], [3.876, 4.072, 22.713], [7.375, 4.071, 22.722], [7.915, 8.226, 16.856], [2.132, 6.559, 24.486], [2.176, 7.946, 20.595], [0.373, 4.075, 22.725], [7.372, 2.598, 24.108], [0.335, 8.185, 18.919], [3.949, 0.164, 18.87], [9.122, 6.558, 24.493], [3.892, 6.825, 20.375], [0.385, 1.687, 20.404], [0.883, 5.632, 18.636], [7.837, 7.11, 15.099], [2.14, 5.415, 20.861], [2.127, 3.751, 24.534], [7.377, 1.346, 22.522], [5.595, 9.415, 19.129], [3.881, 6.6, 22.527], [0.365, 1.349, 22.527], [5.624, 5.437, 20.911], [5.626, 5.189, 23.01], [0.371, 9.32, 22.728], [7.376, 6.598, 22.531], [9.175, 9.683, 17.0], [3.872, 9.32, 22.721], [9.121, 3.749, 24.542], [5.568, 4.124, 19.312], [2.231, 4.116, 19.194], [3.874, 7.851, 24.114], [2.223, 9.415, 19.149], [0.373, 7.854, 24.121], [9.123, 5.19, 23.017], [3.868, 8.149, 18.7], [5.624, 1.306, 24.474], [7.373, 7.85, 24.118], [3.872, 1.345, 22.522], [9.138, 0.247, 20.937], [7.375, 9.318, 22.723], [5.624, 6.556, 24.487], [9.189, 9.422, 19.438], [0.372, 2.602, 24.112], [3.915, 5.435, 18.845], [5.624, 10.434, 23.004], [0.375, 6.601, 22.536], [9.121, 9.001, 24.546], [2.122, 10.437, 23.01], [5.62, 3.748, 24.534], [7.447, 6.659, 20.391], [0.324, 0.205, 18.998], [3.91, 2.935, 18.832], [9.161, 5.483, 20.732], [2.121, 1.31, 24.478], [9.121, 10.438, 23.011], [7.383, 1.628, 20.381], [2.126, 5.191, 23.012], [0.912, 2.683, 18.404], [9.119, 1.307, 24.485], [2.12, 2.77, 20.71], [5.637, 2.722, 20.784], [6.125, 9.101, 16.915], [5.643, 6.008, 13.73], [9.883, 2.909, 13.659], [9.168, 4.144, 17.969], [0.995, 7.304, 16.944], [9.142, 7.975, 20.792], [1.223, 4.198, 12.668], [7.004, 1.255, 16.409], [7.396, 7.94, 12.762], [0.029, 7.132, 14.622], [1.782, 9.426, 17.076], [4.694, 6.775, 16.137], [1.811, 6.126, 13.757], [6.91, 2.752, 18.569], [9.688, 1.883, 15.577], [0.447, 0.721, 16.887], [2.331, 6.024, 15.781], [9.385, 6.628, 16.847]]}, "structure_after_r2SCAN": {"cell_angstrom": [10.5, 10.5, 30.0], "elements": "O Si O Si O O Si Si O Si O Si O O O O Si O O O O Si Si O O O Si O O O O O Si O O O O Si O O O O Si O O Si Si Si O O O Si O O Si O O O O O O Si Si O O O O O Si Si Si Si O O O O O Hf O Hf O Hf O O O O Hf O O O Hf O O O Hf Hf O O O O O Hf O O O Hf O O O O O Hf Hf Hf Hf Hf Hf O O Hf O O O O Hf Hf O Hf O O Hf O Hf O O O O Hf Hf Hf O O O O O O Dy Ra Dy O O Ra Ra O O Ra Dy O O Dy O O", "tags": "110001111000001110101000011001101010100010010100000011001001111111111100121211121111221212211211111221221222122112122122212212122222111122121211111111111111111111", "positions_angstrom": [[2.842, 10.089, 12.913], [6.705, 2.222, 12.755], [5.775, 4.204, 5.715], [0.482, 7.724, 6.359], [7.397, 4.171, 7.725], [2.707, 3.777, 10.164], [5.549, 10.418, 11.003], [3.662, 8.752, 12.486], [6.349, 3.714, 12.228], [7.151, 4.893, 6.278], [1.87, 5.605, 8.594], [2.647, 4.184, 8.604], [4.549, 8.046, 6.616], [10.038, 4.964, 7.59], [7.27, 2.544, 9.824], [7.745, 5.247, 9.936], [6.566, 6.319, 9.858], [0.224, 9.252, 5.814], [7.465, 7.711, 9.969], [6.677, 8.81, 7.729], [5.765, 1.23, 11.873], [1.114, 0.074, 6.267], [10.056, 5.0, 5.959], [2.691, 8.866, 8.52], [0.391, 0.531, 7.635], [9.634, 1.205, 9.955], [2.688, 3.542, 11.776], [0.072, 7.45, 7.934], [1.223, 1.496, 5.486], [10.248, 6.015, 10.105], [0.605, 1.061, 12.721], [8.544, 4.627, 5.454], [2.937, 9.522, 9.953], [0.797, 4.043, 5.478], [2.976, 1.971, 11.958], [3.434, 2.932, 5.77], [6.909, 10.137, 10.142], [5.918, 7.465, 7.248], [4.088, 4.281, 7.869], [10.306, 6.548, 5.476], [3.591, 7.613, 13.556], [8.363, 1.619, 7.82], [0.286, 5.98, 8.615], [9.543, 3.646, 10.842], [2.669, 10.062, 6.32], [9.807, 6.042, 15.202], [9.507, 0.617, 8.442], [7.537, 9.067, 9.075], [5.611, 6.534, 8.54], [2.092, 7.518, 6.307], [8.942, 9.605, 8.547], [4.738, 3.371, 6.672], [6.77, 2.0, 14.3], [8.271, 1.921, 12.194], [7.131, 2.637, 8.21], [1.788, 3.089, 7.732], [8.845, 5.811, 12.334], [5.706, 2.26, 7.443], [6.842, 6.506, 6.31], [9.718, 4.48, 14.96], [4.335, 10.388, 9.94], [8.675, 2.305, 10.651], [5.464, 5.04, 12.458], [5.651, 6.083, 11.167], [3.877, 4.537, 12.396], [3.088, 8.3, 11.016], [5.229, 9.227, 12.104], [1.806, 0.028, 10.526], [1.972, 0.679, 12.045], [9.075, 5.218, 10.908], [1.808, 2.898, 6.094], [3.081, 8.616, 6.954], [8.209, -0.243, 19.022], [2.95, 8.646, 24.555], [7.71, 5.199, 18.722], [6.451, 8.644, 24.551], [6.486, 7.574, 20.51], [1.187, 6.371, 20.42], [9.966, 2.29, 20.222], [4.701, 2.246, 24.117], [2.975, -0.138, 20.808], [4.701, 1.201, 20.431], [6.398, -0.178, 20.839], [8.44, 7.726, 18.835], [4.704, 3.716, 22.726], [8.203, 3.715, 22.735], [8.637, 7.982, 16.905], [2.959, 6.203, 24.5], [2.975, 7.594, 20.6], [1.2, 3.719, 22.738], [8.2, 2.242, 24.122], [1.128, 7.849, 18.952], [4.751, -0.177, 18.89], [9.95, 6.202, 24.506], [4.69, 6.476, 20.4], [1.198, 1.339, 20.418], [1.679, 5.306, 18.642], [8.442, 6.972, 15.1], [2.953, 5.058, 20.871], [2.954, 3.395, 24.547], [8.205, 0.99, 22.536], [6.396, 9.06, 19.166], [4.709, 6.244, 22.541], [1.193, 0.993, 22.54], [6.446, 5.081, 20.937], [6.453, 4.833, 23.023], [1.198, 8.964, 22.741], [8.204, 6.242, 22.544], [9.965, 9.382, 17.028], [4.699, 8.964, 22.734], [9.949, 3.393, 24.555], [6.378, 3.769, 19.36], [3.024, 3.766, 19.195], [4.702, 7.495, 24.128], [3.022, 9.067, 19.15], [1.2, 7.498, 24.135], [9.951, 4.834, 23.031], [4.674, 7.803, 18.738], [6.452, 0.95, 24.487], [8.201, 7.494, 24.131], [4.7, 0.989, 22.535], [9.959, -0.105, 20.956], [8.203, 8.962, 22.737], [6.452, 6.2, 24.501], [9.99, 9.085, 19.459], [1.199, 2.246, 24.125], [4.718, 5.083, 18.867], [6.452, 10.078, 23.018], [1.203, 6.245, 22.549], [9.949, 8.645, 24.559], [2.949, 10.081, 23.024], [6.448, 3.392, 24.548], [8.255, 6.302, 20.398], [1.109, -0.129, 19.005], [4.722, 2.587, 18.851], [9.97, 5.133, 20.752], [2.949, 0.954, 24.492], [9.949, 10.082, 23.025], [8.201, 1.289, 20.389], [2.954, 4.835, 23.025], [1.745, 2.314, 18.387], [9.947, 0.951, 24.498], [2.929, 2.427, 20.718], [6.441, 2.37, 20.829], [6.834, 8.801, 16.98], [5.776, 5.836, 13.777], [10.159, 2.678, 13.77], [9.956, 3.788, 17.914], [1.638, 7.006, 16.945], [9.942, 7.625, 20.803], [1.457, 3.992, 12.737], [7.581, 0.954, 16.485], [7.492, 7.848, 12.893], [0.638, 6.785, 14.641], [2.519, 9.105, 17.095], [5.428, 6.318, 16.422], [2.436, 5.829, 13.867], [7.711, 2.408, 18.628], [10.324, 1.653, 15.663], [1.19, 0.42, 16.911], [2.989, 5.706, 15.862], [10.005, 6.339, 16.851]]}, "notes_on_the_results": {"known_limit": "Where our DFT code holds a lanthanide's 4f shell in the core, it uses pslibrary's PAW files with an added f projector. That projector was set by agreement with VASP, so a repeat in VASP isn't wholly independent. "}, "run_times": ["melt and quench of 2 cells with the learned potential PET-MAD, 64 runs (162 atoms): 3,016 to 5,166 s each on 4 vCPUs (AMD EPYC, Intel Xeon).", "r²SCAN relaxation in our DFT code, 126 runs (162 atoms): 286 to 3,027 s each on 16 vCPUs (AMD EPYC, Intel Xeon).", "HSE06 single point in our DFT code, 4 runs (162 atoms): 567 to 840 s each on 16 vCPUs (AMD EPYC)."]}